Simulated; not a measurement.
{"series": "Reduction of M(IV) with 2 × peroxide, at a net charge of +2, to M(III), with no proton", "what_changes": "the element M", "about": "These values are gathered from the members' own records, and the series may have further members that aren't given here. A pair of members is compared in the methods that have both. The methods disagree on it if two put it in opposite orders, each by more than any stated margin, and it's otherwise too close to tell if one is within that margin. Signs are counted likewise. A percentage is null where the mean size is within the margin. Agreement between methods doesn't show that they're right.", "quantities": [{"quantity": "standard potential against the hydrogen electrode, in V, with 12 outer waters", "methods_and_checks": ["Single points in def2-TZVPD and SMD water, with any CCSD(T) in a local approximation (DLPNO) and near its basis limit, on B3LYP-D4's structures and vibrations of the lowest forms that a learned potential proposed, at 25 °C. Any CCSD(T) has ωB97M-V's outer waters. All methods share their arrangements, which scatter by about 6 kJ/mol a solute, so small differences between members may be chance. Against 76 potentials that were measured, or follow from measured constants, ωB97M-V's values with 12 outer waters were 0.20 V off on average (34% of their mean size), with a mean error of +0.12. The other methods' average misses were: PBE0-D3(BJ) 0.19, r²SCAN-D4 0.31, CCSD(T) 0.08 (on 12). Between like-charged cases that differ only in the ion or the ligand, the 104 changes were off by 35% of their measured mean size, and 96% of the 83 of 0.2 V or more had the right sign. Within one oxidation state, the 46 changes were off by 14% of their measured mean size, and 100% of the 35 of 0.2 V or more had the right sign. The check of ωB97M-V, whose marks were 0.3 V, 50% and 85%, was passed."], "members": [{"member": "Ru", "note": "[Ru(HO₂)₂(H₂O)₄]²⁺ + e⁻ ⇌ [Ru(HO₂)₂(H₂O)₄]⁺. Its record lists a doubt.", "ωB97M-V": 1.31, "PBE0-D3(BJ)": 0.99, "r²SCAN-D4": 0.62}, {"member": "Ce", "note": "[Ce(HO₂)₂(H₂O)₅]²⁺ + e⁻ ⇌ [Ce(HO₂)₂(H₂O)₅]⁺.", "ωB97M-V": 1.12, "PBE0-D3(BJ)": 1.1, "r²SCAN-D4": 0.13}], "agreement": {"margin": 0.05, "all methods": {"on_each_member's_sign": {"agree": 2, "disagree": 0}, "on_each_pair's_order": {"agree": 0, "disagree": 1}}, "PBE0-D3(BJ) against ωB97M-V": {"on_each_member's_sign": {"agree": 2, "disagree": 0}, "on_each_pair's_order": {"agree": 0, "disagree": 1}, "mean_difference": -0.17, "mean_absolute_difference_as_percent_of_the_mean_size": 14.0, "mean_absolute_difference_in_changes_between_members_as_percent_of_their_mean_size": 157.9}, "r²SCAN-D4 against ωB97M-V": {"on_each_member's_sign": {"agree": 2, "disagree": 0}, "on_each_pair's_order": {"agree": 1, "disagree": 0}, "mean_difference": -0.84, "mean_absolute_difference_as_percent_of_the_mean_size": 69.1, "mean_absolute_difference_in_changes_between_members_as_percent_of_their_mean_size": 157.9}}}, {"quantity": "standard potential against the hydrogen electrode, in V, with no outer waters", "methods_and_checks": ["Single points in def2-TZVPD and SMD water, with any CCSD(T) in a local approximation (DLPNO) and near its basis limit, on B3LYP-D4's structures and vibrations of the lowest forms that a learned potential proposed, at 25 °C. Each species' form was chosen by ωB97M-V, allowing for outer waters, and so needn't be its lowest without them, or in another method. Against 76 potentials that were measured, or follow from measured constants, ωB97M-V's values with no outer waters were 0.47 V off on average (83% of their mean size), with a mean error of +0.43. The other methods' average misses were: PBE0-D3(BJ) 0.36, r²SCAN-D4 0.27, LC-ωPBE-D3(BJ) 0.44, CCSD(T) 0.29 (on 12). Between like-charged cases that differ only in the ion or the ligand, the 104 changes were off by 29% of their measured mean size, and 99% of the 83 of 0.2 V or more had the right sign. Within one oxidation state, the 46 changes were off by 18% of their measured mean size, and 100% of the 35 of 0.2 V or more had the right sign. The check of ωB97M-V, whose marks were 0.3 V, 50% and 85%, was missed."], "members": [{"member": "Ru", "note": "[Ru(HO₂)₂(H₂O)₄]²⁺ + e⁻ ⇌ [Ru(HO₂)₂(H₂O)₄]⁺. For [Ru(HO₂)₂(H₂O)₄]²⁺: Its HO₂ has a spin population of 0.7 in ωB97M-V, and so is largely a radical. The centre's oxidation state is only formal. Its record lists a doubt.", "ωB97M-V": 1.73, "PBE0-D3(BJ)": 1.27, "r²SCAN-D4": 1.0, "LC-ωPBE-D3(BJ)": 1.47}, {"member": "Ce", "note": "[Ce(HO₂)₂(H₂O)₅]²⁺ + e⁻ ⇌ [Ce(HO₂)₂(H₂O)₅]⁺.", "ωB97M-V": 1.24, "PBE0-D3(BJ)": 1.0, "r²SCAN-D4": 0.06, "LC-ωPBE-D3(BJ)": 1.39}], "agreement": {"margin": 0.05, "all methods": {"on_each_member's_sign": {"agree": 2, "disagree": 0}, "on_each_pair's_order": {"agree": 1, "disagree": 0}}, "PBE0-D3(BJ) against ωB97M-V": {"on_each_member's_sign": {"agree": 2, "disagree": 0}, "on_each_pair's_order": {"agree": 1, "disagree": 0}, "mean_difference": -0.35, "mean_absolute_difference_as_percent_of_the_mean_size": 23.6, "mean_absolute_difference_in_changes_between_members_as_percent_of_their_mean_size": 44.9}, "r²SCAN-D4 against ωB97M-V": {"on_each_member's_sign": {"agree": 2, "disagree": 0}, "on_each_pair's_order": {"agree": 1, "disagree": 0}, "mean_difference": -0.955, "mean_absolute_difference_as_percent_of_the_mean_size": 64.3, "mean_absolute_difference_in_changes_between_members_as_percent_of_their_mean_size": 91.8}, "LC-ωPBE-D3(BJ) against ωB97M-V": {"on_each_member's_sign": {"agree": 2, "disagree": 0}, "on_each_pair's_order": {"agree": 1, "disagree": 0}, "mean_difference": -0.055, "mean_absolute_difference_as_percent_of_the_mean_size": 13.8, "mean_absolute_difference_in_changes_between_members_as_percent_of_their_mean_size": 83.7}}}]}